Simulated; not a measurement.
{"formula": "Pb2FePuO8", "space_group": "Cmmm", "property": "magnetic ground state among collinear orders", "method": {"name": "r²SCAN", "program": "dft", "known_error": "On compounds of Ce, Yb and the actinides in our tests, it told rightly whether a magnet has a net moment or is an antiferromagnet in 29 of 41, and gave moments to 30 of 43 that have no magnetic order."}, "notes": ["The moments are spins alone, and a site's is that within a sphere whose radius is about 0.4 of its atom's shortest bond.", "A label such as O1 counts that element's sites, in the structure's order.", "The values with spin–orbit coupling rest on a further run, with no atom moved and the spins started along c. All the others leave it out. A small change in an actinide's spin doesn't show that the coupling matters little.", "A partly filled 5f shell has several states in r²SCAN, and a calculation can end in one that is up to 0.1 eV per atom above the lowest, with another gap and another ranking of the magnetic orders.", "The moments on plutonium are the spins alone, without the orbital moment, which opposes the spin and is usually as large or larger. The real moments on plutonium, and their order, may be quite different, or they may vanish.", "The fillings of the 5f orbitals in these states weren't compared, so some of the difference between them may not be a coupling of the spins.", "r²SCAN puts the filled 5f levels of plutonium too high and the empty ones too low, so the real gap may be much wider than r²SCAN's, as it was by 1.5 to 2 eV in our tests of three dioxides."], "caution": "Some of these results are doubtful; see the notes after them.", "structure": {"cell": {"a": 7.009, "b": 6.996, "c": 6.537}, "sites": [["Pb", "4k", 0, 0, 0.2407], ["Fe", "2b", 0.5, 0, 0], ["Pu", "2c", 0.5, 0, 0.5], ["O", "4g", 0.2104, 0, 0], ["O", "4h", 0.1919, 0, 0.5], ["O", "8n", 0, 0.3153, 0.2436]], "relaxed_in": "r²SCAN", "starting_structure": "a calculated one from the Alexandria database"}, "values": {"magnetic_order": "antiferromagnetic", "kind_of_order_is_decided_in_this_method": true, "net_moment_μB_per_formula_unit": 0.0, "site_moments_μB": {"Fe": [3.91, -3.91], "Pu": [2.83, -2.83], "O1": [0.06, -0.06], "O3": [0.18, -0.18]}, "with_spin_orbit": {"sizes_of_spin_moments_μB": {"Fe": 3.9, "Pu": 2.51, "O": {"from": 0.02, "to": 0.12}}}, "without_it_on_the_same_k_points": {"sizes_of_spin_moments_μB": {"Fe": 3.91, "Pu": 2.83, "O": {"from": 0.02, "to": 0.18}}}, "list_of_orders": [{"order": "the ground state's order (spins opposed in all of the Fe–Pu pairs at 3.26 Å and half of the Fe–Fe pairs at 4.97 Å)", "energy_meV_per_magnetic_atom": -30}, {"order": "spins opposed in half of the Fe–Pu pairs at 3.26 Å and half of the Fe–Fe pairs at 4.97 Å", "energy_meV_per_magnetic_atom": -28}, {"order": "spins opposed in none of the Fe–Pu pairs at 3.26 Å and half of the Fe–Fe pairs at 4.97 Å", "energy_meV_per_magnetic_atom": -24}, {"order": "Fe opposed to Pu (spins opposed in all of the Fe–Pu pairs at 3.26 Å and none of the Fe–Fe pairs at 4.97 Å)", "energy_meV_per_magnetic_atom": -4.2}, {"order": "parallel spins", "energy_meV_per_magnetic_atom": 0}]}, "ground_state": {"method": "r²SCAN", "program": "dft", "energy_above_hull_meV_per_atom": 101}, "notes_on_the_results": {"notes": ["By their coarse meshes of k-points, the list's energies can be several meV off.", "Spins are opposed in all of the Fe–Pu pairs at 3.27 Å.", "This is the lowest state found from ten collinear starts. The list's distances and energies, per Fe or Pu atom, are from rougher runs with fewer k-points, on the structure to which parallel spins first relaxed. With the two compared states relaxed and with the full k-points, this state lies 22 meV per Fe or Pu atom below parallel spins. The list leaves out further states, from −11.1 up. In the list, the state at 0 is a metal.", "Parallel spins gain 14.1 meV per Fe or Pu atom by a distortion that changes the crystal's symmetry, to which an opposed order led, and the comparison allows for that. Much of that gain may come from another filling of the f orbitals, and not from the atoms' moves.", "In its magnetic order, a distortion strains the crystal by up to 0.8% and shifts atoms by up to 0.07 Å, which is averaged out in the structure that is given."]}}